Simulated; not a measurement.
{"formula": "Gd5Mo2O12", "space_group": "P1", "property": "refractive index and optical absorption", "method": {"name": "r²SCAN+U by independent particles, moved to HSE06's gap, without excitons, local fields, phonons or spin–orbit coupling", "program": "dft", "known_error": "We have no test on magnets, and in our tests on 54 other crystals with direct gaps over 1.2 eV, it missed the refractive index measured below the gap by 3% on average."}, "notes": ["Those differ slightly, which adds to the error of any difference between the runs, and can by itself fail a check.", "In a magnet one shift for all transitions is crude, and those within an ion's own shell, which colour many such crystals, are missing. r²SCAN+U misplaces the f levels of Gd, so the transitions from or to them are unreliable.", "The onsets share the error of HSE06's gap. In our one test on a magnet of a 4d or 5d metal HSE06's gap was about 2 eV wider than the measured one, and in 44 magnetic insulators of 3d metals it missed by 0.7 eV on average.", "Coordinates of k are in the reciprocal axes of the conventional cell.", "The remaining notes are on the crystal's structure and ground state.", "The gap in r²SCAN+U may be too narrow, but a U on Mo or W can also open a gap in a crystal that is really a metal.", "r²SCAN+U can choose the wrong magnetic order, or give one to a crystal that really has none.", "With a U, an order of the d orbitals can distort a crystal far more than it really does."], "caution": "Some of these results are doubtful; see the notes after them.", "values": {"refractive_index_at_long_wavelengths": 2.24, "electronic_permittivity": 5.02, "refractive_index_at_589_nm": 2.37, "refractive_index_at_589_nm_by_polarisation": {"at 4° from c": 2.2, "perpendicular to the ac plane": 2.39, "at 4° from a": 2.52}, "birefringence_at_long_wavelengths": 0.172, "birefringence_at_589_nm": 0.316, "abbe_number": null, "onset_of_direct_absorption_at_1_per_μm_eV": 1.77, "onset_above_band_gap_eV": 0.18, "onset_of_direct_absorption_at_10_per_μm_eV": 3.48, "direct_absorption_at_589_nm_per_μm": 0, "efficiency_of_an_ideal_solar_cell_0.5_μm_thick_by_direct_absorption_percent": 12.1}, "structure": {"cell": {"a": 5.845, "b": 6.864, "c": 7.565, "alpha": 106.05, "beta": 90.11, "gamma": 115.11}, "sites": [["Gd", "1a", 0, 0, 0], ["Gd", "1a", 0.0005, 0.9864, 0.4656], ["Gd", "1a", 0.3074, 0.6113, 0.1365], ["Gd", "1a", 0.6128, 0.2226, 0.2793], ["Gd", "1a", 0.6225, 0.2349, 0.8144], ["Mo", "1a", 0.0944, 0.6101, 0.6397], ["Mo", "1a", 0.5468, 0.6109, 0.6338], ["O", "1a", 0.2115, 0.9195, 0.2139], ["O", "1a", 0.214, 0.9248, 0.7174], ["O", "1a", 0.3116, 0.6107, 0.8372], ["O", "1a", 0.3201, 0.6096, 0.4409], ["O", "1a", 0.4036, 0.2975, 0.06], ["O", "1a", 0.4081, 0.2777, 0.5603], ["O", "1a", 0.7171, 0.9235, 0.2169], ["O", "1a", 0.7402, 0.9443, 0.7242], ["O", "1a", 0.8172, 0.6109, 0.8151], ["O", "1a", 0.8228, 0.6109, 0.4552], ["O", "1a", 0.8991, 0.2955, 0.5571], ["O", "1a", 0.9042, 0.3044, 0.0663]], "relaxed_in": "r²SCAN+U (U = 2.7 eV on Mo)", "starting_structure": "a guess, made by putting other elements into another crystal's structure, and relaxing or resizing it with learned potentials"}, "ground_state": {"method": "r²SCAN+U", "program": "dft", "energy_above_hull_meV_per_atom": 0, "magnetic_order": "ferrimagnetic", "kind_of_order_is_decided_in_this_method": false}, "notes_on_the_results": {"notes": ["Every transition is moved up by 0.19 eV, which makes the least direct gap 1.70 eV, as in HSE06. The band gap in HSE06 is 1.59 eV, and without phonons nothing is absorbed between the two.", "The transition across r²SCAN+U's least direct gap, at a point near k = (0.11, −0.57, 0.29), is weak: its Kane energy 2|p|²/m is 0.01 eV, as a mean over polarisations. The first transition at that point whose mean Kane energy is 1 eV or more lies 2.01 eV higher.", "Some polarisation reaches 1 per μm at 1.73 eV, but from 2.65 to 3.14 eV none does, and only at 3.27 eV do they all. The first polarisation lies at 29° from b and the last at 8° from c, 65° apart. In between, the strongest absorption falls back to 0.00 per μm, at 2.12 eV.", "Up to 9 eV, the mean ε₂, smoothed, has peaks of 0.40 at 2.3 eV, 3.5 at 3.7 eV and 3.6 at 4.3 eV.", "The mean index rises by 0.0724 from 656 to 486 nm, for an Abbe number of 19.0, which doesn't count, since the crystal absorbs at or near those wavelengths.", "Sunlight (AM1.5G) offers 25.8 mA/cm² above the band gap of 1.59 eV, of which a film 500 nm thick on a mirror, with no reflection at its front, absorbs 10.3 by direct transitions. With only the radiative loss of a perfect absorber with that gap, a film's efficiency would be 12.1%.", "A weaker band lies below the main absorption, and the onset at 1 per μm may be either's.", "HSE06 can hold up moments and open a false gap in a compound of a 4d or 5d metal that is really a metal, as many ruthenates and molybdates are.", "The remaining notes are on the crystal's structure and ground state.", "The crystal's structure is within 0.1 Å of space group C2.", "The crystal's relaxation began in space group C2/m with 19 atoms in the primitive cell, and didn't keep that symmetry.", "The magnetic order is undecided, since the lowest states are too close to rank with confidence.", "Against the structure on which the magnetic orders were first compared, the lowest one's relaxation strains the crystal by up to 3.3% and shifts atoms by up to 0.13 Å.", "A U works against bonds between atoms of Mo or W, and favours moments in their place: in our tests with r²SCAN, it removed the pairs of MoO₂'s measured structure, and took the real La₂Mo₂O₇ from 9 to 67 meV per atom above the hull. Here such atoms have moments and lie near enough to bond, so those moments, the structure and any gap may be false."]}, "run_times": {"this_property": ["HSE06 single point with band energies (19 atoms, 36 k-points, bands at 4 k-points, spin-polarised): 2.2 min on 16 vCPUs (AMD EPYC).", "PBEsol+U single point, 2 runs (19 atoms, 12 k-points, spin-polarised): 15 to 16 s each on 4 vCPUs (AMD EPYC).", "PBEsol+U search for the lowest filling of the orbitals (19 atoms, 12 k-points, spin-polarised, light settings): 2.1 min on 4 vCPUs (AMD EPYC).", "HSE06 single point with band energies (19 atoms, 36 k-points, bands at 4 k-points, spin-polarised): 8.2 min on 16 vCPUs (AMD EPYC).", "r²SCAN+U single point with independent-particle optics, 2 runs (19 atoms, 144 k-points, spin-polarised): 2.9 min (1 k-point for the optics, 98 empty bands) and 42 min (127 empty bands) on 16 vCPUs (AMD EPYC).", "Together these used 15 vCPU-hours."]}}